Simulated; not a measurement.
{"material": "amorphous SiO₂/largely crystalline HfO₂ with an oxide layer of 75% Te and 25% Ga", "family": "dipole layers between amorphous silica and largely crystalline hafnia", "design": {"dopant": "Ga", "codopant": "Te", "share": 75}, "added_cations_1e14_per_cm2": {"Ga": 1.81, "Te": 5.44}, "method": "Learned potentials made this structure. NEP89 quenched the two films, and PET-MAD relaxed them, and then, with every mass set to 25 u, melted the middle of the stack at 5000 K, held it at 3200 K for 4.5 ps, cooled it to 1400 K in 9 ps and then to 100 K, and relaxed it. r²SCAN at 500 eV (PAW, Γ point, dipole correction) then relaxed it for up to 12 steps, towards 0.12 eV/Å. Atoms tagged 0 stayed where the potentials put them, and those tagged 2 moved as one body. The undoped stacks' and crystalline oxides' values were calculated beforehand in the DFT code, with the same PAW files. A threshold shift is the vacuum step of a blank, which is the same stack with a layer of HfO₂, less this stack's.", "check_against_measurements": "This method missed its check: for six elements, differences between mean shifts were 0.32 V off, where 0.25 was allowed and predicting no change gives 0.44. That supports a large change's direction, and not its size. The other quantities are unchecked. No measured shift was compared for Ga. No measured shift was compared for Te.", "limits": "There is no silicon channel, gate metal or fixed charge, and the layer was put at the interface by hand. The potentials have no explicit long-range electrostatics. PET-MAD's energies favour large dipoles more than r²SCAN's do, so it probably exaggerates differences between layers. The slab's free faces can set its gap. The melt's height is fixed by an assumed volume for each oxide, which the added thickness mostly repeats.", "note": "This is one small glass. Its step scatters from glass to glass by 0.6 to 1.2 V, depending on the layer, so only the mean of many is a prediction. A state's shares are as the DFT code divides it among the atoms, and another division would give other shares.", "zero_of_the_shifts": "The blank only adds HfO₂ to HfO₂, which should shift nothing, yet its vacuum step lies 0.26 ± 0.05 V from that of the stack with no layer, for an unknown cause. So the zero of these shifts is unsure by about that much, and those from the blank were mostly more negative than the measured ones.", "threshold_shift_of_all_cells_V": {"mean": -0.64, "standard_error": 0.068, "cells": 127, "mean_from_the_stack_with_no_layer": -0.374}, "r2SCAN": {"vacuum_step_hafnia_less_silica_eV": -1.034, "slab_gap_eV": 3.525, "highest_filled_state_shares": {"O": 0.77, "Si": 0.02, "Hf": 0.01, "Te": 0.2, "Ga": 0.0}, "lowest_empty_state_shares": {"O": 0.45, "Si": 0.01, "Hf": 0.03, "Te": 0.51, "Ga": 0.0}, "threshold_shift_V": 0.059, "largest_force_left_eV_per_angstrom": 0.292, "dopants": {"Ga": {"effective_coordination_number": 4.34, "oxygen_bond_angstrom": 1.885, "share_of_its_oxygens_on_Si": 0.11, "share_of_its_oxygens_on_Hf": 0.78}, "Te": {"effective_coordination_number": 3.19, "oxygen_bond_angstrom": 1.918, "share_of_its_oxygens_on_Si": 0.17, "share_of_its_oxygens_on_Hf": 0.61}}, "Si_O_Si_bridges": 46, "oxygens_on_one_Si": 4, "O_O_bonds": 0}, "structure_from_the_learned_potentials": {"cell_angstrom": [10.5, 10.5, 30.0], "elements": "O O O O O O Si O Si Si Si O O O O O Si Si Si O O O O O O Si Si Si O O O Si O O O O Si O O O O Si O O O O Si Si O O Si Si O O Si O O O O O Si Si Si Si O O O Si O O O Si O O Hf O O Hf O Hf O O O Hf O Hf O O O O Hf O Hf Hf Hf Hf O O O O O O Hf O O O Hf O Hf O O O O Hf O O Hf Hf O O O Hf O O Hf O Hf O O O Hf Hf O O O Hf Hf O O O O Hf O O O O O O Te Te O Te O O Ga Ga O O O Te O Te O O O O Te", "tags": "10111001101101000101001001100010000101111001000010001111001111100101010121112212222122111221211121121122211112112222121221122112211122122111222111111111111111111111111", "positions_angstrom": [[7.879, 2.657, 9.9], [5.072, 6.774, 6.625], [5.712, 5.897, 9.983], [7.977, 4.368, 11.856], [1.474, 8.264, 11.951], [7.881, 7.636, 6.288], [1.552, 8.604, 6.63], [5.81, 8.405, 10.904], [4.162, 5.459, 9.955], [4.148, 9.952, 6.462], [8.326, 0.098, 11.825], [1.092, 6.635, 9.967], [2.979, 3.093, 6.532], [3.647, 2.139, 12.575], [3.766, 5.393, 8.354], [9.77, 1.144, 8.719], [4.413, 2.364, 6.763], [5.743, 9.034, 12.396], [8.202, 1.289, 9.123], [3.962, 4.042, 10.709], [1.189, 4.68, 8.114], [5.832, 3.13, 6.455], [1.884, 0.255, 12.29], [2.469, 7.542, 7.494], [9.342, 5.638, 5.566], [0.244, 5.874, 13.564], [3.449, 0.637, 12.022], [9.357, 4.074, 6.013], [6.7, 7.83, 8.479], [0.802, 9.751, 7.494], [9.734, 4.977, 10.03], [0.252, 5.694, 8.975], [4.373, 0.968, 5.915], [9.897, 6.681, 7.974], [2.63, 5.498, 6.032], [7.966, 6.853, 10.633], [3.447, 0.871, 8.916], [8.33, 1.676, 12.276], [0.709, 9.85, 10.052], [5.976, 2.649, 11.706], [9.592, 6.264, 12.486], [7.42, 2.819, 6.735], [1.883, 1.278, 8.733], [4.82, 4.476, 13.262], [0.444, 3.66, 5.925], [4.423, 2.023, 8.352], [1.805, 4.212, 6.657], [0.62, 0.262, 8.733], [7.167, 9.802, 12.636], [3.784, 10.035, 8.055], [9.432, 7.019, 6.434], [6.34, 7.835, 6.902], [4.497, 10.049, 12.658], [2.221, 5.563, 16.682], [6.546, 7.278, 9.993], [1.585, 5.784, 12.597], [8.34, 2.939, 5.327], [7.462, 1.465, 7.668], [3.414, 6.603, 10.876], [3.767, 0.57, 10.446], [4.587, 3.414, 12.112], [8.816, 5.605, 11.226], [1.879, 6.813, 11.358], [3.541, 6.37, 7.08], [8.438, 3.956, 7.411], [7.938, 0.08, 10.208], [2.795, 9.296, 5.757], [7.537, 2.87, 11.464], [5.598, 9.187, 6.337], [9.789, 9.961, 12.177], [0.24, 7.899, 5.891], [0.815, 9.71, 11.648], [7.771, 3.088, 22.655], [1.052, 1.428, 20.773], [2.281, 6.535, 20.525], [0.372, 6.949, 14.742], [7.77, 10.089, 22.655], [3.932, 1.334, 23.152], [8.802, 6.482, 18.903], [1.267, 6.584, 24.247], [7.815, 1.336, 24.612], [10.299, 6.586, 22.853], [10.298, 3.085, 22.855], [7.427, 3.168, 20.587], [2.562, 4.834, 24.623], [1.267, 3.084, 24.248], [6.231, 6.221, 18.739], [2.99, 0.192, 18.652], [0.448, 10.09, 19.246], [7.814, 4.836, 24.61], [6.522, 3.083, 24.242], [3.659, 8.459, 20.778], [9.184, 4.835, 23.139], [2.217, 3.092, 20.558], [2.366, 3.737, 17.164], [7.228, 10.124, 20.626], [0.121, 1.334, 24.668], [3.42, 3.184, 18.889], [10.4, 4.397, 14.182], [5.375, 1.333, 24.673], [0.881, 3.104, 18.789], [8.853, 1.287, 21.004], [1.268, 10.083, 24.248], [0.12, 4.835, 24.669], [2.521, 6.587, 22.666], [8.948, 4.887, 20.984], [10.125, 4.791, 19.206], [6.376, 4.972, 20.955], [4.868, 1.515, 19.262], [10.297, 10.084, 22.856], [9.507, 8.667, 17.296], [6.327, 1.443, 20.792], [5.045, 10.084, 22.86], [6.521, 6.583, 24.241], [2.562, 1.337, 24.624], [5.374, 8.333, 24.673], [5.018, 8.108, 19.208], [9.185, 1.334, 23.14], [4.299, 8.661, 17.401], [2.52, 3.088, 22.664], [7.772, 6.588, 22.654], [7.602, 6.534, 20.582], [8.28, 10.48, 18.932], [2.562, 8.336, 24.621], [3.934, 8.334, 23.15], [6.417, 8.167, 20.719], [10.23, 8.192, 19.246], [5.374, 4.834, 24.672], [7.814, 8.335, 24.609], [3.596, 1.347, 20.941], [2.109, 10.135, 20.533], [10.031, 1.428, 19.312], [0.12, 8.333, 24.67], [5.046, 3.084, 22.86], [5.693, 6.621, 15.973], [6.522, 10.083, 24.242], [9.185, 8.334, 23.139], [5.63, 7.816, 13.49], [9.958, 4.635, 17.042], [8.946, 8.326, 20.869], [5.046, 6.583, 22.858], [3.932, 4.834, 23.151], [2.52, 10.09, 22.665], [1.1, 4.793, 20.715], [3.622, 4.713, 21.073], [5.555, 10.094, 19.404], [5.39, 1.358, 17.24], [5.889, 3.303, 19.205], [7.281, 6.617, 17.149], [4.542, 6.522, 14.439], [4.035, 3.503, 16.136], [8.386, 10.133, 17.046], [0.845, 6.522, 18.981], [1.156, 2.706, 15.945], [1.714, 7.134, 15.949], [4.923, 4.833, 19.688], [9.668, 1.087, 17.185], [3.205, 7.801, 14.978], [8.803, 3.136, 19.129], [2.994, 9.847, 16.9], [6.912, 8.387, 17.721], [5.668, 2.61, 15.792], [1.192, 8.283, 20.755], [1.596, 8.59, 17.138], [6.932, 3.8, 16.398], [3.82, 6.354, 19.211], [9.879, 3.32, 15.708]]}, "structure_after_r2SCAN": {"cell_angstrom": [10.5, 10.5, 30.0], "elements": "O O O O O O Si O Si Si Si O O O O O Si Si Si O O O O O O Si Si Si O O O Si O O O O Si O O O O Si O O O O Si Si O O Si Si O O Si O O O O O Si Si Si Si O O O Si O O O Si O O Hf O O Hf O Hf O O O Hf O Hf O O O O Hf O Hf Hf Hf Hf O O O O O O Hf O O O Hf O Hf O O O O Hf O O Hf Hf O O O Hf O O Hf O Hf O O O Hf Hf O O O Hf Hf O O O O Hf O O O O O O Te Te O Te O O Ga Ga O O O Te O Te O O O O Te", "tags": "10111001101101000101001001100010000101111001000010001111001111100101010121112212222122111221211121121122211112112222121221122112211122122111222111111111111111111111111", "positions_angstrom": [[7.914, 2.679, 9.866], [5.072, 6.774, 6.625], [5.736, 5.921, 9.994], [7.906, 4.414, 11.804], [1.447, 8.242, 11.948], [7.881, 7.636, 6.288], [1.552, 8.604, 6.63], [5.859, 8.443, 10.91], [4.184, 5.497, 9.942], [4.148, 9.952, 6.462], [8.362, 0.15, 11.818], [1.096, 6.675, 9.911], [2.979, 3.093, 6.532], [3.645, 2.142, 12.506], [3.766, 5.393, 8.354], [9.77, 1.144, 8.719], [4.413, 2.364, 6.763], [5.808, 9.077, 12.404], [8.202, 1.289, 9.123], [3.976, 4.095, 10.716], [1.189, 4.68, 8.114], [5.832, 3.13, 6.455], [1.916, 0.223, 12.301], [2.469, 7.542, 7.494], [9.342, 5.638, 5.566], [0.317, 5.593, 13.386], [3.465, 0.624, 12.007], [9.357, 4.074, 6.013], [6.7, 7.83, 8.479], [0.802, 9.751, 7.494], [9.742, 4.966, 10.019], [0.252, 5.694, 8.975], [4.373, 0.968, 5.915], [9.897, 6.681, 7.974], [2.63, 5.498, 6.032], [8.0, 6.887, 10.618], [3.447, 0.871, 8.916], [8.363, 1.735, 12.246], [0.713, 9.857, 10.056], [5.979, 2.602, 11.596], [9.643, 6.225, 12.44], [7.42, 2.819, 6.735], [1.883, 1.278, 8.733], [4.975, 4.351, 13.258], [0.444, 3.66, 5.925], [4.423, 2.023, 8.352], [1.805, 4.212, 6.657], [0.62, 0.262, 8.733], [7.209, 9.879, 12.646], [3.784, 10.035, 8.055], [9.432, 7.019, 6.434], [6.34, 7.835, 6.902], [4.535, 10.068, 12.658], [2.632, 4.896, 16.022], [6.571, 7.303, 9.999], [1.653, 5.693, 12.422], [8.34, 2.939, 5.327], [7.462, 1.465, 7.668], [3.437, 6.68, 10.804], [3.777, 0.534, 10.433], [4.616, 3.376, 12.057], [8.82, 5.613, 11.198], [1.892, 6.831, 11.291], [3.541, 6.37, 7.08], [8.438, 3.956, 7.411], [7.95, 0.093, 10.214], [2.795, 9.296, 5.757], [7.54, 2.9, 11.415], [5.598, 9.187, 6.337], [9.816, 10.013, 12.199], [0.24, 7.899, 5.891], [0.83, 9.707, 11.649], [7.971, 2.697, 21.896], [1.233, 1.035, 20.06], [2.466, 6.114, 19.751], [0.44, 6.424, 14.731], [7.97, 9.698, 21.897], [4.132, 0.943, 22.394], [8.997, 6.083, 18.078], [1.467, 6.192, 23.489], [8.014, 0.945, 23.854], [10.499, 6.194, 22.095], [10.498, 2.694, 22.097], [7.585, 2.801, 19.848], [2.762, 4.443, 23.865], [1.467, 2.692, 23.489], [6.443, 5.848, 18.022], [3.207, -0.224, 17.947], [0.61, 9.719, 18.554], [8.014, 4.445, 23.852], [6.722, 2.692, 23.483], [3.858, 8.071, 20.054], [9.384, 4.443, 22.381], [2.408, 2.664, 19.819], [2.559, 3.047, 16.416], [7.435, 9.737, 19.89], [0.321, 0.943, 23.91], [3.573, 2.617, 18.147], [10.481, 4.015, 13.584], [5.575, 0.942, 23.915], [1.051, 2.652, 18.045], [9.034, 0.875, 20.261], [1.468, 9.692, 23.49], [0.32, 4.444, 23.911], [2.721, 6.196, 21.908], [9.153, 4.511, 20.218], [10.298, 4.358, 18.437], [6.584, 4.625, 20.234], [5.075, 1.106, 18.537], [10.497, 9.692, 22.098], [9.777, 8.392, 16.512], [6.525, 1.066, 20.047], [5.245, 9.693, 22.102], [6.721, 6.192, 23.483], [2.762, 0.946, 23.866], [5.574, 7.942, 23.914], [5.204, 7.763, 18.496], [9.384, 0.943, 22.382], [4.618, 8.445, 16.68], [2.719, 2.697, 21.906], [7.972, 6.196, 21.896], [7.839, 6.167, 19.812], [8.46, 10.048, 18.177], [2.762, 7.945, 23.863], [4.134, 7.942, 22.392], [6.628, 7.767, 19.962], [10.466, 7.801, 18.419], [5.574, 4.442, 23.914], [8.014, 7.944, 23.851], [3.794, 0.94, 20.224], [2.296, 9.744, 19.789], [10.199, 1.024, 18.588], [0.32, 7.941, 23.911], [5.245, 2.692, 22.102], [5.567, 6.042, 15.48], [6.721, 9.691, 23.484], [9.385, 7.942, 22.381], [5.758, 7.901, 13.526], [10.134, 4.134, 16.335], [9.17, 7.914, 20.085], [5.246, 6.192, 22.1], [4.132, 4.442, 22.393], [2.719, 9.699, 21.907], [1.298, 4.395, 19.926], [3.818, 4.312, 20.299], [5.765, 9.698, 18.723], [6.009, 0.928, 16.632], [6.016, 2.95, 18.507], [7.384, 6.164, 16.381], [4.531, 6.406, 13.972], [4.185, 2.527, 15.461], [8.54, 9.752, 16.296], [1.054, 6.043, 18.087], [1.247, 2.183, 15.154], [1.811, 6.483, 15.914], [5.148, 4.514, 18.966], [9.793, 0.735, 16.464], [3.11, 7.513, 14.843], [8.957, 2.729, 18.402], [3.061, 9.292, 16.22], [7.147, 7.961, 16.894], [6.02, 2.185, 15.202], [1.39, 7.835, 19.937], [1.891, 8.012, 17.017], [7.039, 3.576, 15.822], [4.017, 5.996, 18.465], [9.988, 2.821, 15.029]]}, "run_times": ["melt and quench of 2 cells with the learned potential PET-MAD, 64 runs (167 atoms): 2,304 to 5,700 s each on 4 vCPUs (AMD EPYC, Intel Xeon).", "r²SCAN relaxation, 128 runs (167 atoms): 124 to 1,288 s each on 16 vCPUs (AMD EPYC, Intel Xeon).", "HSE06 single point, 3 runs (167 atoms): 437 to 602 s each on 16 vCPUs (AMD EPYC)."]}